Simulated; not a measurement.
{"material": "amorphous Zn₆₂In₁₇Ge₁₅Ga₆ oxide", "nominal_atomic_percent": {"Ga": 2.65, "Ge": 6.62, "In": 7.51, "O": 55.85, "Zn": 27.37}, "how_its_cells_were_made": "The learned potential PET-MAD-S 1.6 cooled 6 melts of about 99 atoms (starting temperature 2400 to 3000 K) at 53 to 67 K/ps, with its pressure corrected to DFT's, to 45% of their starting temperature, and then to 300 K in a few ps. VASP, in r²SCAN+rVV10 without spin, then relaxed each glass's atoms and volume at 0 K. Springs kept the hot anions from pairing. So fast a quench leaves more disorder than a real glass has, and the composition may really crystallise or unmix.", "cell": "Number 3 of 6. One cell's values scatter about the glass's.", "atoms_in_the_cell": {"Ga": 3, "Ge": 7, "In": 7, "O": 56, "Zn": 27}, "structure": {"method": "A learned potential's quench, last relaxed in r²SCAN+rVV10 by our DFT code.", "cubic_cell_side_angstrom": 10.798, "positions_angstrom": {"Ga": [[4.77, 3.01, 1.7], [10.38, 0.25, 6.35], [1.82, 10.7, 4.07]], "Ge": [[5.57, 8.86, 6.41], [3.33, 5.71, 2.86], [10.1, 8.79, 0.52], [4.71, 2.48, 7.49], [3.62, 0.22, 1.53], [2.19, 7.56, 8.77], [8.57, 4.84, 4.42]], "In": [[8.18, 7.9, 2.53], [7.27, 3.44, 9.91], [7.19, 5.62, 7.34], [10.14, 5.57, 9.37], [0.8, 5.27, 5.28], [7.21, 0.89, 7.02], [7.43, 7.04, 10.13]], "O": [[2.28, 0.92, 2.53], [0.54, 7.0, 8.51], [6.52, 5.34, 9.32], [3.45, 3.52, 6.85], [0.01, 4.51, 0.33], [9.88, 1.88, 2.21], [5.7, 5.23, 5.93], [2.74, 5.7, 4.56], [0.71, 4.17, 7.1], [3.76, 7.34, 2.13], [4.18, 1.65, 0.65], [3.73, 9.87, 0.24], [9.04, 3.92, 8.88], [8.64, 6.8, 8.28], [6.27, 2.74, 8.25], [4.68, 2.49, 3.5], [0.1, 0.46, 4.51], [4.59, 10.46, 2.93], [1.08, 1.46, 10.37], [9.11, 9.14, 4.0], [8.42, 1.94, 0.04], [4.47, 7.96, 5.33], [9.08, 1.58, 6.54], [5.97, 8.4, 10.41], [4.58, 9.37, 7.74], [6.92, 7.73, 6.48], [1.06, 0.85, 7.27], [6.22, 10.31, 5.6], [1.66, 5.97, 2.08], [3.03, 0.36, 5.39], [10.31, 7.58, 2.14], [3.84, 1.24, 8.4], [2.69, 7.05, 10.38], [5.09, 5.4, 3.31], [1.94, 8.95, 3.56], [8.61, 4.52, 6.13], [8.03, 6.49, 4.25], [9.49, 9.55, 6.82], [7.52, 0.89, 3.29], [10.15, 4.62, 3.66], [6.24, 8.31, 3.24], [9.93, 9.8, 9.72], [9.54, 7.31, 10.54], [3.27, 4.1, 1.93], [1.99, 9.28, 8.51], [7.0, 10.78, 8.86], [0.97, 9.29, 0.68], [5.6, 2.02, 5.99], [7.74, 6.27, 1.29], [2.88, 4.0, 9.8], [7.42, 3.84, 3.57], [10.61, 7.05, 5.41], [3.02, 6.46, 7.66], [8.72, 9.67, 1.25], [1.41, 3.15, 4.66], [6.4, 3.48, 1.08]], "Zn": [[2.03, 4.97, 0.36], [9.32, 0.08, 3.08], [4.31, 7.9, 0.32], [10.75, 2.49, 3.67], [7.88, 2.23, 2.01], [0.14, 8.23, 3.94], [1.78, 2.42, 6.47], [4.08, 8.64, 3.55], [2.79, 2.1, 9.91], [1.83, 7.92, 1.65], [3.95, 6.1, 6.05], [4.77, 0.82, 4.65], [5.33, 10.0, 9.45], [10.42, 2.43, 0.33], [9.89, 8.39, 8.28], [9.73, 3.25, 7.24], [8.82, 8.08, 5.68], [2.87, 10.56, 7.3], [1.05, 10.48, 9.79], [2.38, 4.66, 8.13], [6.59, 5.13, 2.15], [10.46, 5.64, 1.88], [8.37, 0.1, 10.21], [5.71, 3.69, 4.71], [6.64, 10.12, 3.49], [2.74, 2.73, 3.41], [6.07, 6.78, 4.51]]}}, "density": {"method": "The volume that VASP's r²SCAN+rVV10 gave after the learned potential's quench.", "known_error": "It was 4% from the measured density (root mean square) in 45 oxide glasses and dense films.", "g_per_cm3": 5.52}, "thermal_conductivity": {"method": "Calculated by the harmonic theory of Allen and Feldman, in r²SCAN+rVV10 without spin, by our plane-wave PAW DFT code. That relaxed the cell's atoms again at its volume, to 0.003 eV/Å, and found its force constants by perturbation theory, at 500 eV and Γ. They were interpolated to 4×4×4 wavevectors, with the long-ranged forces of the Born charges. A mode's diffusivity sums its couplings to the others by the heat flux, and we gave that sum's delta function a Gaussian's standard deviation of 0.94 meV, which is four spacings of the lower half of the modes. The modes have Bose–Einstein statistics, and the structure is frozen at every temperature. Anharmonicity, the long free paths of sound waves, any electrons' heat and a film's interfaces are left out.", "known_error": "It usually reads low, and it failed its check on films. For about 55 bulk oxide glasses at room temperature, it gave a median 0.8 of the measured value, and 0.65 to 1.1 for eight in ten. About a quarter of those were measured as diffusivities, which we multiplied by our own heat capacities. For 19 oxide and nitride films the median was 0.8 too, but that range was 0.5 to 1.6, and it predicted the changes between one laboratory's films no better than assuming none. In–Zn and In–Ga–Zn oxides read 0.45 to 0.75, and no oxide of Hf or Zr could be checked. Other temperatures are nearly unchecked, and the cold values can be much lower still, as Si₃N₄'s was at 100 K.", "at_300_k_w_per_m_k": 0.709, "along_x_y_and_z_at_300_k_w_per_m_k": [0.73, 0.726, 0.67], "by_temperature_w_per_m_k": {"100 K": 0.435, "150 K": 0.552, "200 K": 0.626, "250 K": 0.676, "300 K": 0.709, "400 K": 0.749, "500 K": 0.771, "600 K": 0.784}}, "dielectric_response": {"method": "Perturbation theory in r²SCAN+rVV10 by our DFT code, on a shifted 2×2×2 mesh, with the ions' part from the harmonic modes at Γ. One soft mode can dominate that part in a cell.", "known_error": "These weren't themselves checked against measurements. In 356 oxide cells both constants were a median 2% above those of a method in VASP, whose static constant erred by about 25% against measured oxides. That one was 1.6 to 1.8 times too high for five of nine films with much La or Zr, and only 0.4 to 0.6 of the four highest measured constants, those of Nb₂O₅, SrTa₂O₆, LaLuO₃ and a bismuth borate.", "electronic_dielectric_constant": 3.96, "static_dielectric_constant": 14.0, "mean_born_charges_e": {"Ga": 2.75, "Ge": 3.3, "In": 3.13, "O": -1.99, "Zn": 2.14}}, "run_times": ["r²SCAN+rVV10 relaxation, perturbation theory with a field and Allen–Feldman sums in our DFT code (100 atoms): 550 s on 16 vCPUs (AMD EPYC)."]}